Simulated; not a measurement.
{"formula": "In5Sn", "space_group": "C2/m", "property": "relaxed structure and formation energy", "method": {"name": "r²SCAN", "program": "dft", "known_error": "On alloys and other crystals with few anions or none in our tests, it missed measured formation enthalpies by 0.05 eV per atom and volumes by 1.5% on average. Its competing phases and elements may have used any of our builds. Put on one zero, their energies agreed within 0.13 meV per atom in nine of ten, but about one magnetic run in fifty ended in another state."}, "notes": ["The hull is built from a list of measured and predicted phases of these elements, in the same method. Most of those were relaxed by a learned potential and then loosely by DFT, which in a few left the potential's cell as it was.", "The states at the Fermi level are averaged over about 0.1 eV.", "A label such as In1 counts that element's sites, in the structure's order.", "The formation energy is relative to tetragonal In and grey Sn.", "r²SCAN puts grey tin, the reference for Sn, about 0.1 eV per atom too far below white tin, the metal (against the real difference in Mehl et al., arXiv:2010.07168). So a metal's formation energy can be about 0.1 eV too high for each Sn atom, as our fit to measured intermetallics also finds, with a wide scatter. That changes its energy above the hull only where elemental Sn is a competing phase."], "caution": "Some of these results are doubtful; see the notes after them.", "structure": {"cell": {"a": 9.496, "b": 5.611, "c": 6.13, "beta": 97.95}, "sites": [["In", "2a", 0, 0, 0], ["In", "4i", 0.333, 0, 1.0014], ["In", "4i", 0.3344, 0, 0.5021], ["Sn", "2c", 0, 0, 0.5]], "relaxed_in": "r²SCAN", "before_relaxation": {"source": "a calculated one from the Alexandria database", "space_group": "C2/m", "cell": {"a": 10.775, "b": 5.414, "c": 6.68, "beta": 122.57}, "sites": [["In", "2a", 0, 0, 0], ["In", "4i", 0.3298, 0, 0.9834], ["In", "4i", 0.3313, 0, 0.4861], ["Sn", "2c", 0, 0, 0.5]]}}, "values": {"formation_energy_eV_per_atom": 0.023, "energy_above_hull_meV_per_atom": 39, "cohesive_energy_eV_per_atom": 2.52, "band_gap_eV": 0.0, "states_at_fermi_level_per_eV_per_atom": 0.44, "unenhanced_sommerfeld_coefficient_mJ_per_K2_per_mol_of_atoms": 1.04, "density_g_per_cm3": 7.11, "volume_Å3_per_atom": 26.96, "magnetic_order": "none", "formation_energy_with_spin_orbit_eV_per_atom": 0.022, "band_gap_with_spin_orbit_eV": 0.0, "states_at_fermi_level_with_spin_orbit_per_eV_per_atom": 0.44, "dimensions_of_bonding": 3, "is_polar": false, "nearest_neighbours_Å": {"In–In": 3.06, "In–Sn": 3.07}, "neighbours": {"In1": "2 Sn at 3.07 Å and 6 In (2 at 3.16 and 4 at 3.22 Å)", "In2": "8 In at 3.06 to 3.22 Å [hexagonal bipyramid]", "In3": "5 In at 3.06 to 3.23 Å and 3 Sn (1 at 3.17 and 2 at 3.22 Å)", "Sn": "8 In (2 at 3.07, 2 at 3.17 and 4 at 3.22 Å) [hexagonal bipyramid]"}, "lowest_mixture_of_other_formulas": [{"formula": "In", "space_group": "Cmce", "share_of_atoms": 0.833, "formation_energy_eV_per_atom": -0.019, "lies_below_the_elements_reference": true, "structure_is_by_analogy": true}, {"formula": "Sn", "share_of_atoms": 0.167}], "energy_above_that_mixture_meV_per_atom": 39}, "notes_on_the_results": {"notes": ["DFT reaches this structure both by itself and after a learned potential has taken the relaxation's first steps. No distortion of lower symmetry was looked for, except any that an order of spins or orbitals brings, so the crystal may be unstable against one.", "The values with spin–orbit coupling rest on a further run, with no atom moved. All the others leave it out. The coupling's change in the states at the Fermi level is only rough, above all near a band's edge, since its tetrahedra aren't corrected for the bands' curvature.", "The crystal's relaxation moved far from the starting structure.", "Another structure of this formula, one from Alexandria in space group C2/m too, with much the same sites, lies 16 meV per atom above the crystal.", "No moments survive from a start with parallel spins."]}, "run_times": {"relaxation_and_ground_state": ["The learned potential PET-MAD, first guess at the structure, which DFT may not use (6 atoms): 18 s on 4 vCPUs (Intel Xeon).", "r²SCAN single point, 5 runs (6 atoms): from 10 s (245 k-points, light settings) to 30 s (567 k-points) on 4 vCPUs (Intel Xeon), summing to 91 s.", "r²SCAN relaxation, 4 runs (6 atoms): from 8 s (245 k-points, 8 steps) to 24 s (288 k-points, 14 steps) on 16 vCPUs (Intel Xeon), summing to 65 s.", "r²SCAN relaxation, 2 runs (6 atoms, 100 k-points): 12 s (2 steps) and 44 s (15 steps) on 4 vCPUs (Intel Xeon).", "r²SCAN single point with band energies (6 atoms, 294 k-points, bands at 375 k-points): 8 s on 16 vCPUs (Intel Xeon).", "r²SCAN single point with density of states (6 atoms, 135 k-points, 1,080-point k-mesh for the density of states): 10 s on 16 vCPUs (Intel Xeon).", "r²SCAN+SOC single point with density of states (6 atoms, 135 k-points, 1,080-point k-mesh for the density of states): 27 s on 16 vCPUs (Intel Xeon).", "Together these used 40 vCPU-minutes."]}}